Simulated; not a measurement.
{"material": "amorphous Zn₆₃In₃₇ oxide", "family": "amorphous oxide semiconductors", "design": {"base": "In", "second": "Zn", "second_percent": 63, "third": null, "third_percent": 0, "fourth": null, "fourth_percent": 0}, "nominal_atomic_percent": {"In": 16.93, "O": 54.23, "Zn": 28.83}, "method": "One cell of this glass, which learned potentials quenched from the melt and DFT then relaxed. One cell's values scatter about the glass's. Springs kept the hot anions from pairing. So fast a quench leaves more disorder than a real glass has, and the composition may really crystallise or unmix. VASP then calculated the cells in r²SCAN+rVV10 at one k-point, without spin. A cell counts as relaxed if no force is over 0.15 eV/Å. A learned potential proposes how the ions follow a strain or a field, and directions in which it slides are pinned. That can leave one cell's modulus a fifth too high. The moduli are Voigt's averages, an upper bound. Neighbours are counted within 1.32 times the cation's usual distance to its three nearest anions, and their means are over the cations. The mean bond length averages each kind of bond's median. The formation energy is from the elements' crystals and molecules, whose runs had their own cutoff and k-meshes, with no correction. The electrons' responses are plain r²SCAN's. ε∞ is from our DFT code, by perturbation theory on a 3×3×3 mesh, with the cells as VASP had relaxed them. The ions' part of κ is VASP's, with Born charges from a finite field at one k-point. The spectrum is VASP's, of independent electrons on a 3×3×3 mesh, with the empty bands raised by HSE06's shift. Tauc's line is fitted where α is 30,000 to 200,000 per cm, and no gap is given where it ends well below the cells' lowest transitions. The index is at 633 nm, from our DFT code's ε∞, with that spectrum's dispersion.", "check_against_measurements": {"summary": "Against measurements on dense films and bulk glasses of oxides and oxynitrides, this method's mean error, and its root-mean-square error in a change, were: density 1% low and 5% (45 cases); Young's modulus 18% low and 21% (29 cases); index 1% high and 3% (34 cases); dielectric constant κ 3% low and 37% (76 cases); Tauc gap 13% low and 23% (31 cases, and 1 with no value). Over amorphous materials of all sorts, they were 1% high and 2% for 50 bond lengths, and 1% high and 13% for 53 coordination numbers. No formation energy or thermal conductivity was compared. Those cases had ε∞ from VASP's finite field at one k-point, so the index and κ with our DFT code's ε∞ haven't been compared with measurements.", "properties": {"density": {"bar": "met", "least_change_taken_as_resolved": "12%"}, "Young's modulus": {"bar": "missed, with an error in a change of 21% (23% among films), against a bar of 11% and 64% for predicting no change", "least_change_taken_as_resolved": "26%"}, "refractive index": {"bar": "missed, with an error in a change of 4.1% among films, against a bar of 3.5% and 19% for predicting no change", "least_change_taken_as_resolved": "7%"}, "dielectric constant κ": {"bar": "missed, with an error in a change of 37% (45% among films), against a bar of 15% and 90% for predicting no change", "least_change_taken_as_resolved": "57%"}, "mean bond length": {"bar": "missed, with an error in a change of 2.7% among films, against a bar of 2% and 22% for predicting no change", "least_change_taken_as_resolved": "4%"}, "mean coordination number": {"bar": "missed, with an error in a change of 13% (15% among films), against a bar of 10% and 69% for predicting no change", "least_change_taken_as_resolved": "17%"}}}, "atoms_in_the_cell": {"In": 16, "O": 52, "Zn": 28}, "density_g_per_cm3": 6.069, "youngs_modulus_gpa": 92.395, "mean_coordination": 4.523, "mean_bond_length_angstrom": 2.052, "formation_energy_ev_per_atom": -1.592, "static_dielectric_constant": 14.74, "refractive_index": 2.283, "bulk_modulus_gpa": 101.057, "shear_modulus_gpa": 34.281, "electronic_dielectric_constant": 4.67, "hse06_gap_between_levels_at_gamma_ev": 1.781, "failures": [], "structure_from_the_learned_potential": {"cubic_cell_side_angstrom": 10.803, "positions_angstrom": {"In": [[7.646, 9.36, 8.7], [0.707, 2.089, 6.252], [0.832, 9.966, 4.152], [0.914, 4.736, 4.314], [9.378, 4.687, 6.773], [2.703, 5.139, 10.668], [4.512, 2.435, 1.237], [5.348, 0.324, 9.798], [7.515, 5.584, 3.281], [6.806, 3.592, 9.262], [9.267, 1.578, 9.113], [5.652, 4.953, 5.701], [0.224, 7.757, 6.738], [2.345, 7.709, 2.129], [5.137, 7.79, 0.138], [10.541, 7.482, 10.249]], "O": [[5.563, 2.049, 8.48], [0.265, 3.214, 2.548], [6.097, 3.378, 0.398], [7.768, 7.583, 3.847], [4.299, 0.154, 5.634], [4.806, 1.362, 3.004], [2.187, 2.82, 4.64], [7.706, 4.637, 5.247], [0.637, 5.459, 0.224], [2.089, 0.272, 2.482], [8.753, 3.125, 10.352], [7.559, 9.529, 6.569], [8.881, 6.72, 6.943], [6.876, 10.069, 2.532], [8.379, 5.003, 1.513], [5.473, 9.74, 8.303], [0.673, 8.319, 3.032], [0.324, 0.753, 10.087], [6.9, 7.695, 9.73], [1.988, 8.899, 5.722], [2.488, 6.089, 3.726], [3.791, 7.041, 9.535], [4.652, 9.775, 0.537], [6.339, 6.994, 1.633], [4.039, 8.579, 3.268], [9.74, 8.858, 8.768], [4.427, 6.567, 6.157], [4.914, 3.068, 6.109], [8.121, 3.03, 7.678], [3.009, 3.776, 1.607], [10.623, 0.85, 4.712], [3.661, 1.483, 10.412], [9.23, 8.032, 1.094], [9.999, 9.005, 5.411], [2.348, 1.682, 7.47], [2.16, 10.01, 8.496], [10.075, 10.724, 2.061], [1.445, 8.624, 0.304], [1.092, 7.071, 8.558], [10.198, 3.429, 5.337], [10.046, 5.747, 3.47], [5.569, 4.842, 3.601], [3.651, 6.428, 1.195], [6.166, 5.213, 8.029], [3.12, 4.522, 8.675], [9.025, 6.01, 9.729], [7.483, 1.208, 5.328], [0.035, 3.84, 8.16], [7.634, 0.331, 9.795], [10.135, 0.759, 7.391], [0.701, 5.76, 6.168], [8.095, 2.225, 2.882]], "Zn": [[10.328, 4.821, 1.766], [7.901, 6.678, 0.488], [3.863, 2.859, 7.829], [3.957, 5.221, 2.752], [1.91, 2.24, 2.726], [7.823, 3.153, 1.267], [10.13, 4.433, 9.861], [3.248, 7.544, 4.954], [3.954, 1.918, 4.825], [2.944, 10.344, 6.795], [8.262, 7.988, 5.611], [6.079, 8.38, 2.98], [3.997, 10.376, 2.343], [2.46, 8.37, 9.38], [8.503, 9.774, 1.659], [1.46, 5.184, 7.855], [4.393, 6.155, 8.016], [0.228, 10.225, 8.55], [8.417, 2.874, 4.701], [6.729, 0.892, 3.479], [5.791, 10.216, 6.444], [0.801, 10.446, 0.934], [9.722, 7.58, 2.997], [6.568, 2.105, 6.763], [7.641, 6.454, 8.414], [9.066, 10.792, 5.867], [2.106, 1.11, 9.373], [10.005, 1.622, 2.884]]}}, "structure_relaxed_by_dft": {"cubic_cell_side_angstrom": 10.718, "positions_angstrom": {"In": [[7.591, 9.239, 8.595], [0.695, 2.11, 6.256], [0.929, 9.91, 4.24], [0.853, 4.722, 4.273], [9.314, 4.641, 6.766], [2.707, 5.075, 10.593], [4.532, 2.495, 1.272], [5.237, 0.24, 9.76], [7.454, 5.593, 3.243], [6.787, 3.562, 9.195], [9.223, 1.48, 9.119], [5.626, 4.88, 5.654], [0.218, 7.684, 6.718], [2.284, 7.646, 2.137], [5.079, 7.657, 0.182], [10.449, 7.386, 10.137]], "O": [[5.597, 1.946, 8.476], [0.237, 3.246, 2.564], [6.03, 3.531, 0.397], [7.672, 7.604, 3.792], [4.253, 0.124, 5.533], [4.762, 1.371, 2.989], [2.167, 2.851, 4.656], [7.668, 4.652, 5.207], [0.641, 5.401, 0.201], [2.044, 0.288, 2.524], [8.685, 3.039, 10.305], [7.512, 9.435, 6.495], [8.826, 6.674, 6.883], [6.733, 10.048, 2.308], [8.341, 4.989, 1.491], [5.452, 9.672, 8.199], [0.619, 8.476, 2.874], [0.332, 0.727, 10.049], [6.811, 7.6, 9.64], [2.001, 8.817, 5.764], [2.418, 6.088, 3.717], [3.765, 6.908, 9.48], [4.48, 9.621, 0.508], [6.3, 6.891, 1.65], [3.996, 8.517, 3.256], [9.69, 8.759, 8.632], [4.451, 6.531, 6.093], [4.914, 2.999, 6.092], [8.094, 2.962, 7.631], [2.95, 3.744, 1.627], [10.56, 0.869, 4.674], [3.666, 1.51, 10.389], [9.094, 8.06, 0.945], [9.967, 8.934, 5.365], [2.348, 1.619, 7.437], [2.223, 9.94, 8.512], [9.804, 0.016, 1.886], [1.411, 8.504, 0.294], [1.119, 6.982, 8.499], [10.096, 3.415, 5.297], [9.974, 5.875, 3.421], [5.532, 4.724, 3.558], [3.606, 6.365, 1.229], [6.111, 5.123, 7.93], [3.137, 4.424, 8.618], [8.953, 5.879, 9.575], [7.429, 1.16, 5.273], [0.094, 3.717, 8.087], [7.649, 0.13, 9.971], [10.061, 0.723, 7.361], [0.692, 5.698, 6.143], [7.995, 2.242, 2.881]], "Zn": [[10.265, 4.868, 1.763], [7.836, 6.607, 0.437], [3.881, 2.771, 7.797], [3.9, 5.189, 2.796], [1.883, 2.249, 2.725], [7.746, 3.162, 1.282], [10.084, 4.32, 9.793], [3.264, 7.515, 4.936], [3.922, 1.924, 4.776], [2.966, 10.306, 6.808], [8.233, 7.911, 5.534], [6.036, 8.375, 2.923], [3.952, 10.315, 2.345], [2.478, 8.281, 9.342], [8.257, 9.942, 1.112], [1.498, 5.106, 7.794], [4.359, 6.085, 7.937], [0.296, 10.119, 8.506], [8.321, 2.867, 4.681], [6.699, 0.838, 3.427], [5.754, 10.098, 6.307], [0.715, 10.247, 1.039], [9.572, 7.724, 2.867], [6.545, 2.02, 6.737], [7.545, 6.387, 8.304], [9.022, 10.702, 5.797], [2.098, 1.129, 9.383], [9.908, 1.617, 2.843]]}}, "run_times": ["melt and quench on the learned potential PET-MAD-S 1.6, 3 runs (96 to 103 atoms): 2,442 to 2,685 s each on 16 vCPUs (AMD EPYC, Intel Xeon).", "r²SCAN response to a field in our DFT code, 4 runs (96 to 103 atoms): 27 to 35 s each on one H100."]}